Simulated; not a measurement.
{"formula": "AlC3NH8Cl2", "space_group": "P-1", "property": "spin–orbit splittings at the band edges", "method": {"name": "r²SCAN with spin–orbit coupling", "program": "dft", "known_error": "In our tests on 11 semiconductors with no atom heavier than tellurium, r²SCAN's split-off energies were typically 5% under the measured ones (in Carrier and Wei, arXiv:cond-mat/0403409), while its gaps are usually too narrow, and its spin splittings have had only one test against measurement (Sakano et al., arXiv:1205.3005)."}, "notes": ["The bands, and so the gap, were made self-consistent with spin–orbit coupling, with no atom moved.", "The crystal has an inversion, which with time reversal keeps every level twofold, so no band's spins are split.", "Coordinates of k are in the reciprocal axes of the conventional cell.", "The remaining notes are on the crystal's structure and ground state.", "In a crystal of molecules, the gap in r²SCAN+rVV10 was typically 35 to 45% narrower than by G₀W₀ in our tests."], "values": {"r²SCAN_gap_without_the_coupling_eV": 6.12, "r²SCAN_gap_with_the_coupling_eV": 6.12, "valence_top_at": "near k = (−0.25, 0.54, 0.42)", "conduction_bottom_at": "near k = (0.06, 0.02, −0.21)", "valence_spin_splitting_meV": 0, "valence_spin_splitting_coefficient_α_eV_Å": 0, "conduction_spin_splitting_meV": 0, "conduction_spin_splitting_coefficient_α_eV_Å": 0}, "structure": {"cell": {"a": 6.694, "b": 7.254, "c": 8.063, "alpha": 91.13, "beta": 112.58, "gamma": 110.58}, "sites": [["N", "2i", 0.1292, 0.143, 0.1555], ["H", "2i", 0.1501, 0.9028, 0.7635], ["H", "2i", 0.0615, 0.3461, 0.2993], ["H", "2i", 0.1266, 0.1569, 0.42], ["H", "2i", 0.2758, 0.629, 0.5711], ["H", "2i", 0.3851, 0.4351, 0.2052], ["H", "2i", 0.4403, 0.2464, 0.114], ["H", "2i", 0.4625, 0.8754, 0.5836], ["H", "2i", 0.4944, 0.6705, 0.4897], ["Al", "2i", 0.066, 0.863, 0.0967], ["C", "2i", 0.0369, 0.1884, 0.2859], ["C", "2i", 0.3806, 0.2834, 0.2137], ["C", "2i", 0.4559, 0.7239, 0.5966], ["Cl", "2i", 0.1198, 0.3152, 0.7639], ["Cl", "2i", 0.3631, 0.8033, 0.1214]], "relaxed_in": "r²SCAN+rVV10", "starting_structure": "a calculated one from the Materials Project"}, "ground_state": {"method": "r²SCAN+rVV10", "program": "dft", "energy_above_hull_meV_per_atom": 99, "magnetic_order": "none"}, "notes_on_the_results": {"notes": ["Without the coupling, neither edge is a threefold level that lies clear of the other bands, so no split-off energy is given."]}, "run_times": {"this_property": ["r²SCAN single point, 2 runs (30 atoms): 6 s (36 k-points) and 11 s (120 k-points) on 16 vCPUs (AMD EPYC).", "r²SCAN single point with band energies, 3 runs (30 atoms, 36 k-points): from 6 s (bands at 30 k-points) to 20 s (bands at 38 k-points) on 16 vCPUs, summing to 38 s.", "r²SCAN+SOC single point with band energies (30 atoms, 36 k-points, with a search for the band edges over many further k-points): 15 s on 16 vCPUs (Intel Xeon).", "Together these used 19 vCPU-minutes."]}}